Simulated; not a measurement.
{"formula": "AgAuZn6", "space_group": "R-3", "property": "optical response and colour of a metal", "method": {"name": "r²SCAN", "program": "dft", "known_error": "In our tests on 21 metals, its reflectance near 633 nm missed the measured one by 4 percentage points in the median, but by 19 to 28 in copper, TiN and AuAl₂, and in an earlier test by 38 in VN."}, "notes": ["The spectrum is that of independent particles, without local fields or spin–orbit coupling. The free electrons' damping isn't calculated, but taken as 0.1 eV. The transitions between bands are smeared by 0.1 eV, and their lifetimes, which would smooth peaks and dips, are left out.", "A reflectance is a flat surface's at normal incidence, and the colour is that of its mirror reflection in daylight. They and ε are means over polarisations. The film is free-standing and has that mean ε, and the sunlight is AM1.5G. The sphere is far smaller than the wavelength, and a value for a range is a mean over photon energy. The dip is the lowest clear local minimum from 390 to 750 nm, and its place is only rough.", "The lowest plasmon is taken as the first energy at which ε₁ rises through zero with an ε₂ under 2, or under 5 if that zero is sharp. The strongest peak of energy loss can lie far higher. Over 8 eV ε₁ often grazes zero, so the plasmon can be many eV wide, and another zero could have counted. Its energy hasn't been tested against measurement."], "caution": "The crystal's structure or ground state is in some doubt; see the notes after the results.", "values": {"unscreened_plasma_energy_of_free_electrons_eV": 7.25, "polarisation_of_plasmon_and_onset": "none, as they are those of the mean ε", "lowest_plasmon_eV": 11.44, "interband_onset_eV": null, "reflectance_percent": {"450 nm": 71, "550 nm": 69, "633 nm": 65, "650 nm": 65}, "permittivity_at_633_nm": {"ε1": -11, "ε2": 28}, "dip_in_reflectance": {"wavelength_nm": 650, "reflectance_percent": 65}, "interband_ε2": {"0.5 eV": 49, "0.75 eV": 37, "1 eV": 36, "1.25 eV": 27, "1.5 eV": 34, "2 eV": 28, "3 eV": 15, "5 eV": 3.0}, "plasmonic_quality_−ε1/ε2_at_633_nm": 0.38, "colour_CIELAB": {"L*": 86, "a*": -2, "b*": -2, "C*": 3}, "sunlight_absorbed_by_an_opaque_piece_percent": 27, "daylight_through_a_10_nm_film_percent": 14, "width_of_hyperbolic_range_eV": 0.0, "absorption_of_a_small_sphere_in_water_um2_per_um3": {"400 to 700 nm": 9.4, "700 to 1350 nm": 3.6}, "mean_interband_ε2_from_800_to_2500_nm": 34}, "structure": {"cell": {"a": 7.371, "c": 7.71}, "sites": [["Ag", "3a", 0, 0, 0], ["Au", "3b", 0, 0, 0.5], ["Zn", "18f", 0.0019, 0.2888, 0.7482]], "relaxed_in": "r²SCAN", "starting_structure": "a calculated one from the Alexandria database"}, "ground_state": {"method": "r²SCAN", "program": "dft", "energy_above_hull_meV_per_atom": 35, "magnetic_order": "none"}, "notes_on_the_results": {"notes": ["The free electrons' plasma energy is 7.25 eV (7.2 across c and 7.3 along c). With the transitions between bands, the lowest plasmon lies at 11.44 eV, where the mean ε₁ rises through zero and ε₂, with the free electrons' part, is 1.4.", "The mean ε₂ of the transitions between bands is already over 1 at 0.3 eV, the lowest energy that is looked at, so no onset is given. A clear window, in which it stays under 1 just above the plasmon, is looked for only where the plasmon lies under 5 eV.", "At 633 nm, by axis, ε is −3.9 + 25i across c and −25 + 35i along c. Depending on the polarisation, it reflects 60% across c and 76% along c, a contrast of 16 points.", "The absorption of a small sphere of it in water has no strong, clear peak between 0.5 and 5 eV, but rises to 168 μm² per μm³ by 5 eV. The sphere's plasmon needs ε₁ near −3.5 and a small ε₂.", "The remaining notes are on the crystal's structure and ground state.", "The crystal's relaxation began in space group P-1 with 8 atoms in the primitive cell, and ended within 0.03 Å of the higher symmetry of space group R-3.", "Another structure of this formula, one from Alexandria in space group P-6m2, lies 19 meV per atom below the crystal."]}, "run_times": {"this_property": ["r²SCAN single point with independent-particle optics (8 atoms, 588 k-points, 294-point k-mesh for the optics, 94 bands, k·p interpolation between the k-points): 82 s on 16 vCPUs (Intel Xeon)."]}}